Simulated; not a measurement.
{"formula": "Cs3WF6", "space_group": "P4/mnc", "property": "effective masses", "method": {"name": "r²SCAN+U without spin–orbit coupling or phonons, as the bare bands' conductivity masses, averaged over each edge's carriers at 300 K", "program": "The DFT code and BoltzTraP2 26.3.1"}, "notes": ["A carrier's mass is the harmonic mean over directions.", "The distance to the next band is the least at one k-point, among the states within 0.1 eV of the edge.", "A density-of-states mass is that of one band with both spins which would hold as many carriers.", "Spin–orbit coupling on its heavy atoms can change the masses markedly.", "The moments are held in their order, which a real crystal may have lost at 300 K. Another order, even of nearly the same energy, can halve or double a heavy mass.", "Values are capped at 50 mₑ. A heavier mass is only rough, and the interpolation's noise can make it far too light.", "These masses can depend strongly on the U, and with the same U two codes differed by a quarter in one of our tests. Real carriers in such a crystal may hop as small polarons, which are left out.", "The remaining notes are on the crystal's structure and ground state.", "The gap in r²SCAN+U may be too narrow, but a U on Mo or W can also open a gap in a crystal that is really a metal.", "The magnetic orders were compared without spin–orbit coupling, which is strong on W, and can change which is lowest.", "r²SCAN+U can choose the wrong magnetic order, or give one to a crystal that really has none."], "caution": "Some of these results are doubtful; see the notes after them.", "structure": {"cell": {"a": 6.723, "c": 9.898}, "sites": [["Cs", "2a", 0, 0, 0], ["Cs", "4d", 0, 0.5, 0.25], ["W", "2b", 0, 0, 0.5], ["F", "4e", 0, 0, 0.289], ["F", "8h", 0.2225, 0.363, 0]], "relaxed_in": "r²SCAN+U (U = 3 eV on W)", "starting_structure": "a calculated one from the Alexandria database"}, "values": {"electron_mass_mₑ": 0.47, "electron_masses_by_direction_mₑ": {"in the ab plane": 0.45, "along c": 0.49}, "electron_density_of_states_mass_mₑ": 0.29, "effective_density_of_conduction_states_at_300_K_per_cm3": 3.9e+18, "conduction_bottom_at": "Γ", "distance_to_the_next_conduction_band_of_its_spin_eV": 1.09, "distance_to_the_conduction_bottom_of_the_other_spin_eV": 0.23, "hole_mass_mₑ": 41, "hole_masses_by_direction_mₑ": {"in the ab plane": 30, "along c": "over 50"}, "hole_density_of_states_mass_mₑ": 25, "effective_density_of_valence_states_at_300_K_per_cm3": 3.1e+21, "valence_top_at": "R", "distance_to_the_next_valence_band_of_its_spin_eV": 0.0, "distance_to_the_valence_top_of_the_other_spin_eV": "over 3"}, "ground_state": {"method": "r²SCAN+U", "program": "dft", "energy_above_hull_meV_per_atom": 11, "magnetic_order": "ferromagnetic", "kind_of_order_is_decided_in_this_method": false}, "notes_on_the_results": {"notes": ["Holes, whose edge lies at R: 29.7 mₑ in the ab plane and 170 along c, with a harmonic mean of 41.0. Their density-of-states mass, that of one band with both spins which would hold as many carriers as all their valleys do, is 24.9 mₑ. Two bands of one spin meet at the edge, to within 5 meV. The other spin's edge lies about 3.90 eV lower.", "HSE06 puts the valence top at A, so the holes' masses may differ from these.", "The remaining notes are on the crystal's structure and ground state.", "The lowest calculated mixture of competing phases rests on the fitted energy of W, with which that metal's compounds are usually off by 0.1 eV for each of its atoms, and seldom by over 0.3. Alloys and other metal-rich compounds of W are left out in r²SCAN+U, and one of them might lower the mixture.", "The magnetic order is undecided, since the lowest states are too close to rank with confidence.", "The gap depends on the order: in r²SCAN+U and on the same k-points, another state, with opposed spins and no net moment, has a gap that is 0.11 eV wider."], "on_the_method": {"known_error": "We have no test on magnets or on bands as narrow as its holes', whose masses depend strongly on the functional and the U, and whose real carriers often hop as small polarons."}}, "run_times": {"this_property": ["r²SCAN+U single point with band energies, 7 runs (20 atoms, 96 k-points, spin-polarised): from 6 s (bands at 1 k-point) to 1.8 min (bands at 320 k-points) on 16 vCPUs, summing to 6.0 min.", "BoltzTraP2, band interpolation and Boltzmann transport (20 atoms, 8 bands, 143 irreducible k-points): 5 s on 4 vCPUs (AMD EPYC).", "Together these used 96 vCPU-minutes."]}}